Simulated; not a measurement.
{"formula": "K3CeHo2S6", "space_group": "C2/m", "property": "magnetic ground state among collinear orders", "method": {"name": "r²SCAN+rVV10", "program": "our DFT code", "known_error": "On compounds of Ce, Yb and the actinides in our tests, it told rightly whether a magnet has a net moment or is an antiferromagnet in 29 of 41, and gave moments to 30 of 43 that have no magnetic order. Its competing phases and elements may have used any of our builds. Put on one zero, their energies agreed within 0.13 meV per atom in nine of ten, but about one magnetic run in fifty ended in another state."}, "notes": ["The moments are spins alone, and a site's is that within a sphere whose radius is about 0.4 of its atom's shortest bond.", "Ho is calculated as trivalent, with its 4f electrons held in the core, so their moment and levels are left out. Its PAW file is pslibrary's, regenerated with an added f projector that was set by agreement with VASP.", "r²SCAN leaves the 4f electron of trivalent Ce at the Fermi level, which can make an insulator a metal. A partly filled 4f shell has several states in r²SCAN, and a calculation can end in one that is up to 0.1 eV per atom above the lowest.", "Beside the open 4f shell of trivalent Ce, Eu or Yb, the gap in r²SCAN+rVV10 usually opens at the 4f levels, and was 4 to 8 times too narrow in our tests on five oxides.", "The moment on Ce is the spin alone, without the orbital moment, which opposes the spin and is usually larger."], "caution": "Some of these results are doubtful; see the notes after them.", "values": {"magnetic_order_without_the_4f_moments_of_Ho": "ferromagnetic", "kind_of_order_is_decided_in_this_method": false, "net_moment_without_the_4f_moments_of_Ho_μB_per_formula_unit": 1.0, "magnetisation_without_the_4f_moments_of_Ho_T": 0.037, "site_moments_without_the_4f_moments_of_Ho_μB": {"Ce": 0.99}, "list_of_orders": [{"order": "parallel spins", "energy_meV_per_magnetic_atom": 0}, {"order": "spins opposed in 2/3 of the Ce–Ce pairs at 7.05 Å and none at 7.63 Å", "energy_meV_per_magnetic_atom": 0.3}, {"order": "spins opposed in 2/3 of the Ce–Ce pairs at 7.05 Å and all at 7.63 Å", "energy_meV_per_magnetic_atom": 0.4}, {"order": "spins opposed in none of the Ce–Ce pairs at 7.05 Å and all at 7.63 Å", "energy_meV_per_magnetic_atom": 3.9}]}, "structure": {"cell": {"a": 7.051, "b": 12.214, "c": 7.634, "beta": 107.96}, "sites": [["K", "2a", 0, 0, 0], ["K", "4g", 0, 0.3351, 0], ["Ce", "2d", 0, 0.5, 0.5], ["Ho", "4h", 0, 0.1669, 0.5], ["S", "4i", 0.2238, 0, 0.705], ["S", "8j", 0.2408, 0.3278, 0.7054]], "relaxed_in": "r²SCAN+rVV10", "starting_structure": "a calculated one from the Alexandria database"}, "ground_state": {"method": "r²SCAN+rVV10", "program": "our DFT code", "energy_above_hull_meV_per_atom": 6}, "notes_on_the_results": {"notes": ["By their coarse meshes of k-points, the list's energies can be several meV off.", "The magnetic order is undecided, since the lowest states are too close to rank with confidence. One of them has opposed spins and no net moment, and the values are for another.", "This is the lowest state found from seven collinear starts. The list's distances and energies, per Ce, are from rougher runs with fewer k-points, on the structure relaxed from parallel spins. With the full k-points, and relaxed only where that promised a gain, the best other state lies 0.3 meV per Ce higher. The list leaves out the state without moments, which lies at +655."]}}